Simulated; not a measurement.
{"formula": "PdTeO4", "space_group": "Pbcn", "property": "band gap", "method": {"name": "HSE06, without phonons or spin–orbit coupling", "program": "dft", "known_error": "In our one test on a magnet of a 4d or 5d metal HSE06's gap was about 2 eV wider than the measured one, and in 44 magnetic insulators of 3d metals it missed by 0.7 eV on average."}, "notes": ["HSE06's band edges were sought on its k-mesh, at points where the ground state's bands lie at or near their edges, and where its own levels pointed to a narrower gap. So a place that symmetry doesn't fix is usually taken from those bands, and is only rough.", "Spin–orbit coupling, which is left out, may change this gap.", "Coordinates of k are in the reciprocal axes of the conventional cell.", "The remaining notes are on the crystal's structure and ground state.", "r²SCAN can choose the wrong magnetic order, or give one to a crystal that really has none."], "caution": "Some of these results are doubtful; see the notes after them.", "structure": {"cell": {"a": 4.779, "b": 5.655, "c": 10.674}, "sites": [["Pd", "4a", 0, 0, 0], ["Te", "4c", 0, 0.3277, 0.25], ["O", "8d", 0.179, 0.3011, 0.0933], ["O", "8d", 0.243, 0.0648, 0.3207]], "relaxed_in": "r²SCAN", "starting_structure": "a calculated one from the Alexandria database"}, "values": {"band_gap_eV": 1.21, "gap_type": "indirect", "valence_top_at": "near k = (0.36, 0.5, 0.37)", "conduction_bottom_at": "Γ", "least_direct_gap_eV": 1.24, "least_direct_gap_at": "Γ", "band_gap_with_spin_orbit_eV": null}, "ground_state": {"method": "r²SCAN", "program": "dft", "energy_above_hull_meV_per_atom": 68, "band_gap_eV": 0.27, "band_gap_with_spin_orbit_eV": 0.22, "magnetic_order": "antiferromagnetic"}, "notes_on_the_results": {"notes": ["HSE06 can hold up moments and open a false gap in a compound of a 4d or 5d metal that is really a metal, as many ruthenates and molybdates are.", "HSE06 with spin–orbit coupling isn't set up here for magnets. The change that the coupling makes in r²SCAN would leave a gap of 1.16 eV, but what it does to this partly filled shell there needn't hold in HSE06."]}, "run_times": {"this_property": ["HSE06 single point with band energies (24 atoms, 30 k-points, bands at 8 k-points, spin-polarised): 2.4 min on 16 vCPUs (Intel Xeon)."]}}